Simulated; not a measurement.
{"formula": "CaNi2Si2", "space_group": "I4/mmm", "property": "Raman spectrum", "method": {"name": "harmonic modes at Γ, from force constants by perturbation theory in r²SCAN", "program": "The DFT code, with our own scripts for the modes and their symmetries", "known_error": "In our tests on 8 metals, half of 23 measured Raman lines were met within 2.1%, but three were 13 to 15% off."}, "notes": ["Only a few kinds of bond are examined in naming a mode's motion, so it may also stretch others.", "The lines' areas aren't calculated.", "The k-points can move a metal's low modes far: in our tests a denser mesh raised one by half in one metal, and made a large imaginary one real in another."], "caution": "Some of these results are doubtful; see the notes after them.", "values": {"lines_allowed_by_symmetry": 4, "strongest_line_cm-1": null, "strongest_line_percent_of_area": null, "strongest_line_efficiency_1e-9_per_cm_per_sr": null, "total_efficiency_1e-9_per_cm_per_sr": null, "lines": [{"frequency_cm-1": 149, "symmetry": "Eg", "kinetic_energy_and_motion": "Ni 82%, Si 18%"}, {"frequency_cm-1": 198, "symmetry": "B1g", "kinetic_energy_and_motion": "Ni 100%"}, {"frequency_cm-1": 325, "symmetry": "A1g", "kinetic_energy_and_motion": "Si 100%"}, {"frequency_cm-1": 358, "symmetry": "Eg", "kinetic_energy_and_motion": "Si 82%, Ni 18%; stretches Ni–Si"}], "optical_modes_by_where_symmetry_allows_them": {"Raman": "A1g + B1g + 2Eg", "infrared": "2A2u + 2Eu"}}, "structure": {"cell": {"a": 3.96, "c": 9.65}, "sites": [["Ca", "2a", 0, 0, 0], ["Ni", "4d", 0, 0.5, 0.25], ["Si", "4e", 0, 0, 0.369]], "relaxed_in": "r²SCAN", "starting_structure": "a calculated one from the Materials Project"}, "ground_state": {"method": "r²SCAN", "program": "dft", "energy_above_hull_meV_per_atom": 0, "magnetic_order": "none"}, "notes_on_the_results": {"notes": ["In r²SCAN the crystal has no gap, so any laser would be in resonance.", "A separate calculation of its harmonic spectrum, by frozen waves, found no imaginary mode at its own wavevectors."]}, "run_times": {"this_property": ["r²SCAN DFPT Γ-point phonons with their ground state (5 atoms, 1,125 k-points): 1.7 min on 16 vCPUs (AMD EPYC)."]}}